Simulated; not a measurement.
{"material": "monolayer MoSi₂N₄ on Pd(100)", "family": "contacts to monolayer semiconductors", "design": {"channel": "MoSi2N4", "contact": "Pd", "face": "(100)"}, "system": "monolayer MoSi₂N₄ on Pd(100)", "channel": "MoSi₂N₄", "contact": "Pd", "contact_structure": "fcc", "contact_face": "(100)", "method": "One unstrained sheet on a slab of the contact, relaxed in r²SCAN+rVV10 by our DFT code, with 0.1 eV of Gaussian smearing, from a structure that the learned potential PET-MAD had chosen and relaxed. The free sheet's HSE06 band edges, with spin–orbit shifts from r²SCAN in VASP, are placed by the electrostatic potential at the sheet's innermost atoms. The values are the cells' weighted mean.", "check_against_measurements": {"summary": "Against published spectra of 18 monolayers on clean conductors (such as those of Bruix et al.), hole barriers were 0.20 eV off (root mean square, and 0.64 at worst), and the change from one channel to another 0.13 eV off, while three monolayer transistors' electron barriers (Xing et al. and Liu et al.) were 0.16 to 0.63 eV under the calculated ones. The change from one contact to another is much less sure: in those spectra it was 0.23 eV off, no better than predicting no change (0.20), and in devices, mostly of thicker flakes that were calculated as one sheet, it was 0.34 eV off against 0.42, a gain that rests on one laboratory's series, with only 5 of 14 large calculated changes measured at half their size or more. One more measured contact gave no result, as its relaxation didn't settle. A later comparison, with one spectrum each of MoSSe, WSSe, PtTe₂, phosphorene, arsenene and PbI₂ (such as that of Sakano et al.), was worse: their hole barriers were 0.38 eV off (0.73 for phosphorene), and a change of channel 0.41 eV, against 0.73 for predicting none. Beyond those, only the dichalcogenides of Mo and W, PtSe₂, InSe and GaSe were compared. The other properties, the metallic compounds and most of the other contacts weren't.", "properties": {"electron barrier": {"bar": "missed, with an error of 0.23 eV in a change of contact in spectra, against 0.20 for predicting no change, though it met the bar in devices and, over all the spectra, for a change of channel", "least_change_taken_as_resolved": "0.45 eV"}, "hole barrier": {"bar": "missed, with an error of 0.23 eV in a change of contact in spectra, against 0.20 for predicting no change, though it met the bar in devices and, over all the spectra, for a change of channel", "least_change_taken_as_resolved": "0.45 eV"}}, "failed": {"a barrier's change between two contacts, against spectra": "an error in a change of 0.23 eV, against a bar of 0.40 and 0.20 for predicting no change, though it beat that against devices"}}, "limits": "This is an ideal, clean and static contact to an undoped sheet, unlike a metal that is evaporated straight onto one. The free sheet's edges are moved rigidly, which leaves out the contact's screening of the gap and the mixing of their states. Barriers read from transistors can be far lower. Only pure Fe, Co and Ni have spin, and no charge density wave is looked for, though a contact's free top layer can relax into one. The sheet can shift one thin slab's work function by up to about 0.3 eV.", "definitions": "The electron barrier is the sheet's conduction edge less the Fermi level, and the hole barrier the Fermi level less its valence edge. The spacing is between the two facing planes of atoms. The work of separation parts the two without letting either relax.", "free_sheet": {"structure": "MoSi₂N₄ type (α₁)", "lattice_A": [2.889, 2.889], "ionisation_energy_eV": 5.873, "electron_affinity_eV": 3.496}, "values": {"electron_barrier_eV": 0.504, "hole_barrier_eV": 1.873, "work_function_of_slab_underside_eV": 5.149, "vacuum_level_change_on_adding_sheet_eV": -1.153, "rigid_work_of_separation_J_per_m2": 0.692, "spacing_between_outer_planes_A": 2.533}, "cells": [{"contact_thickness": "5 planes", "contact_strains": [0.0317, -0.0073], "area_A2": 108.44, "weight": 0.5, "values": {"electron_barrier_eV": 0.496, "hole_barrier_eV": 1.881, "work_function_of_slab_underside_eV": 5.141, "vacuum_level_change_on_adding_sheet_eV": -1.152, "rigid_work_of_separation_J_per_m2": 0.688, "spacing_between_outer_planes_A": 2.531}, "largest_force_eV_per_A": 0.013, "structure_from_learned_potential": {"cell_A": [[-4.334, -7.507, 0.0], [10.113, -7.507, 0.0], [0.0, 0.0, 31.083]], "symbols": ["Mo", "N", "Si", "N", "N", "Si", "N", "Mo", "N", "Si", "N", "N", "Si", "N", "Mo", "N", "Si", "N", "N", "Si", "N", "Mo", "N", "Si", "N", "N", "Si", "N", "Mo", "N", "Si", "N", "N", "Si", "N", "Mo", "N", "Si", "N", "N", "Si", "N", "Mo", "N", "Si", "N", "N", "Si", "N", "Mo", "N", "Si", "N", "N", "Si", "N", "Mo", "N", "Si", "N", "N", "Si", "N", "Mo", "N", "Si", "N", "N", "Si", "N", "Mo", "N", "Si", "N", "N", "Si", "N", "Mo", "N", "Si", "N", "N", "Si", "N", "Mo", "N", "Si", "N", "N", "Si", "N", "Mo", "N", "Si", "N", "N", "Si", "N", "Mo", "N", "Si", "N", "N", "Si", "N", "Pd", "Pd", "Pd", "Pd", "Pd", "Pd", "Pd", "Pd", "Pd", "Pd", "Pd", "Pd", "Pd", "Pd", "Pd", "Pd", "Pd", "Pd", "Pd", "Pd", "Pd", "Pd", "Pd", "Pd", "Pd", "Pd", "Pd", "Pd", "Pd", "Pd", "Pd", "Pd", "Pd", "Pd", "Pd", "Pd", "Pd", "Pd", "Pd", "Pd", "Pd", "Pd", "Pd", "Pd", "Pd", "Pd", "Pd", "Pd", "Pd", "Pd", "Pd", "Pd", "Pd", "Pd", "Pd", "Pd", "Pd", "Pd", "Pd", "Pd", "Pd", "Pd", "Pd", "Pd", "Pd", "Pd", "Pd", "Pd", "Pd", "Pd"], "positions_A": [[2.975, -15.433, 20.574], [2.976, -13.764, 21.835], [2.976, -13.766, 23.572], [4.42, -14.6, 24.078], [2.979, -13.757, 19.309], [2.981, -13.765, 17.587], [4.424, -14.607, 17.091], [1.534, -12.929, 20.577], [1.534, -11.263, 21.837], [1.532, -11.264, 23.573], [2.977, -12.098, 24.076], [1.538, -11.258, 19.308], [1.535, -11.251, 17.586], [2.984, -12.091, 17.068], [0.088, -10.431, 20.582], [0.084, -8.762, 21.843], [0.086, -8.762, 23.578], [1.532, -9.596, 24.079], [0.081, -8.766, 19.327], [0.08, -8.759, 17.609], [1.527, -9.578, 17.09], [7.308, -17.939, 20.583], [7.305, -16.269, 21.842], [7.308, -16.269, 23.577], [8.754, -17.102, 24.082], [7.299, -16.277, 19.321], [7.306, -16.277, 17.604], [8.751, -17.103, 17.099], [5.862, -15.436, 20.58], [5.862, -13.765, 21.839], [5.864, -13.767, 23.575], [7.308, -14.6, 24.081], [5.863, -13.762, 19.318], [5.869, -13.778, 17.6], [7.311, -14.614, 17.11], [4.422, -12.929, 20.576], [4.422, -11.262, 21.834], [4.421, -11.264, 23.571], [5.865, -12.098, 24.077], [4.427, -11.258, 19.299], [4.428, -11.257, 17.579], [5.875, -12.108, 17.07], [2.979, -10.429, 20.576], [2.977, -8.761, 21.839], [2.976, -8.762, 23.575], [4.422, -9.596, 24.077], [2.975, -8.761, 19.319], [2.971, -8.747, 17.602], [4.415, -9.581, 17.071], [1.53, -7.928, 20.585], [1.53, -6.259, 21.844], [1.531, -6.26, 23.579], [2.977, -7.093, 24.08], [1.529, -6.256, 19.329], [1.53, -6.262, 17.606], [2.977, -7.083, 17.115], [8.75, -15.437, 20.585], [8.751, -13.766, 21.843], [8.753, -13.767, 23.578], [10.199, -14.6, 24.083], [8.749, -13.764, 19.326], [8.755, -13.781, 17.606], [10.2, -14.604, 17.122], [7.309, -12.932, 20.582], [7.308, -11.263, 21.836], [7.309, -11.264, 23.573], [8.753, -12.097, 24.08], [7.313, -11.264, 19.306], [7.317, -11.272, 17.59], [8.76, -12.116, 17.079], [5.866, -10.429, 20.574], [5.865, -8.76, 21.835], [5.865, -8.762, 23.572], [7.309, -9.596, 24.077], [5.864, -8.762, 19.308], [5.863, -8.751, 17.591], [7.304, -9.6, 17.069], [4.422, -7.925, 20.578], [4.422, -6.258, 21.839], [4.421, -6.26, 23.574], [5.866, -7.094, 24.077], [4.423, -6.25, 19.317], [4.423, -6.252, 17.592], [5.868, -7.086, 17.093], [2.977, -5.425, 20.584], [2.976, -3.757, 21.842], [2.975, -3.757, 23.577], [4.422, -4.591, 24.079], [2.977, -3.758, 19.32], [2.977, -3.757, 17.599], [4.426, -4.58, 17.085], [10.197, -12.933, 20.586], [10.196, -11.263, 21.841], [10.198, -11.264, 23.577], [11.643, -12.097, 24.082], [10.195, -11.266, 19.315], [10.202, -11.276, 17.596], [11.648, -12.103, 17.098], [8.753, -10.431, 20.579], [8.75, -8.761, 21.837], [8.753, -8.762, 23.574], [10.197, -9.595, 24.08], [8.75, -8.767, 19.31], [8.754, -8.765, 17.594], [10.193, -9.608, 17.076], [-1.535, -8.029, 14.632], [-1.059, -5.326, 14.699], [-0.468, -2.652, 14.689], [0.003, 0.03, 14.633], [1.26, -8.607, 14.674], [1.735, -5.9, 14.64], [2.29, -3.216, 14.637], [3.467, -11.812, 14.719], [4.066, -9.148, 14.719], [4.522, -6.459, 14.624], [5.04, -3.788, 14.669], [6.257, -12.297, 14.715], [6.86, -9.634, 14.714], [7.317, -6.965, 14.629], [1.135, -1.609, 12.741], [-2.683, -6.434, 12.741], [7.946, -11.26, 12.741], [8.462, -8.579, 12.741], [-0.413, -9.651, 12.741], [0.103, -6.97, 12.741], [0.619, -4.29, 12.741], [6.191, -5.362, 12.741], [2.373, -10.188, 12.741], [2.889, -7.507, 12.741], [3.405, -4.826, 12.741], [4.644, -13.405, 12.741], [5.159, -10.724, 12.741], [5.675, -8.043, 12.741], [-0.516, -2.681, 10.822], [10.112, -7.507, 10.822], [6.294, -12.332, 10.822], [6.81, -9.651, 10.822], [2.27, -3.217, 10.822], [-1.548, -8.043, 10.822], [-1.032, -5.362, 10.822], [4.54, -6.434, 10.822], [5.056, -3.753, 10.822], [1.238, -8.579, 10.822], [1.754, -5.898, 10.822], [7.326, -6.97, 10.822], [3.508, -11.796, 10.822], [4.024, -9.115, 10.822], [7.946, -11.26, 8.9], [8.462, -8.579, 8.9], [4.644, -13.405, 8.9], [5.159, -10.724, 8.9], [0.619, -4.29, 8.9], [1.135, -1.609, 8.9], [-2.683, -6.434, 8.9], [2.889, -7.507, 8.9], [3.405, -4.826, 8.9], [-0.413, -9.651, 8.9], [0.103, -6.97, 8.9], [5.675, -8.043, 8.9], [6.191, -5.362, 8.9], [2.373, -10.188, 8.9], [6.294, -12.332, 7.0], [6.81, -9.651, 7.0], [7.326, -6.97, 7.0], [3.508, -11.796, 7.0], [-1.032, -5.362, 7.0], [-0.516, -2.681, 7.0], [10.112, -7.507, 7.0], [1.238, -8.579, 7.0], [1.754, -5.898, 7.0], [2.27, -3.217, 7.0], [-1.548, -8.043, 7.0], [4.024, -9.115, 7.0], [4.54, -6.434, 7.0], [5.056, -3.753, 7.0]]}, "structure_after_dft": {"cell_A": [[-4.334, -7.507, 0.0], [10.113, -7.507, 0.0], [0.0, 0.0, 31.083]], "symbols": ["Mo", "N", "Si", "N", "N", "Si", "N", "Mo", "N", "Si", "N", "N", "Si", "N", "Mo", "N", "Si", "N", "N", "Si", "N", "Mo", "N", "Si", "N", "N", "Si", "N", "Mo", "N", "Si", "N", "N", "Si", "N", "Mo", "N", "Si", "N", "N", "Si", "N", "Mo", "N", "Si", "N", "N", "Si", "N", "Mo", "N", "Si", "N", "N", "Si", "N", "Mo", "N", "Si", "N", "N", "Si", "N", "Mo", "N", "Si", "N", "N", "Si", "N", "Mo", "N", "Si", "N", "N", "Si", "N", "Mo", "N", "Si", "N", "N", "Si", "N", "Mo", "N", "Si", "N", "N", "Si", "N", "Mo", "N", "Si", "N", "N", "Si", "N", "Mo", "N", "Si", "N", "N", "Si", "N", "Pd", "Pd", "Pd", "Pd", "Pd", "Pd", "Pd", "Pd", "Pd", "Pd", "Pd", "Pd", "Pd", "Pd", "Pd", "Pd", "Pd", "Pd", "Pd", "Pd", "Pd", "Pd", "Pd", "Pd", "Pd", "Pd", "Pd", "Pd", "Pd", "Pd", "Pd", "Pd", "Pd", "Pd", "Pd", "Pd", "Pd", "Pd", "Pd", "Pd", "Pd", "Pd", "Pd", "Pd", "Pd", "Pd", "Pd", "Pd", "Pd", "Pd", "Pd", "Pd", "Pd", "Pd", "Pd", "Pd", "Pd", "Pd", "Pd", "Pd", "Pd", "Pd", "Pd", "Pd", "Pd", "Pd", "Pd", "Pd", "Pd", "Pd"], "positions_A": [[2.962, -15.445, 20.595], [2.964, -13.777, 21.84], [2.963, -13.778, 23.575], [4.406, -14.612, 24.074], [2.964, -13.773, 19.346], [2.964, -13.778, 17.61], [4.409, -14.62, 17.141], [1.519, -12.942, 20.596], [1.521, -11.276, 21.842], [1.519, -11.276, 23.577], [2.964, -12.11, 24.072], [1.521, -11.274, 19.348], [1.518, -11.267, 17.612], [2.966, -12.105, 17.118], [0.074, -10.443, 20.603], [0.073, -8.775, 21.849], [0.073, -8.774, 23.583], [1.519, -9.608, 24.076], [0.07, -8.777, 19.364], [0.068, -8.771, 17.632], [1.513, -9.595, 17.141], [7.295, -17.951, 20.605], [7.293, -16.281, 21.849], [7.295, -16.281, 23.583], [8.74, -17.114, 24.079], [7.291, -16.286, 19.362], [7.292, -16.286, 17.631], [8.735, -17.113, 17.149], [5.849, -15.447, 20.601], [5.849, -13.778, 21.843], [5.851, -13.778, 23.578], [7.294, -14.612, 24.078], [5.851, -13.777, 19.353], [5.853, -13.788, 17.619], [7.296, -14.624, 17.152], [4.407, -12.942, 20.595], [4.409, -11.275, 21.839], [4.408, -11.276, 23.575], [5.851, -12.11, 24.073], [4.411, -11.274, 19.341], [4.41, -11.272, 17.606], [5.857, -12.118, 17.116], [2.964, -10.441, 20.596], [2.965, -8.774, 21.843], [2.963, -8.774, 23.578], [4.408, -9.608, 24.072], [2.963, -8.774, 19.355], [2.958, -8.763, 17.622], [4.403, -9.599, 17.12], [1.517, -7.94, 20.604], [1.518, -6.272, 21.849], [1.518, -6.272, 23.583], [2.964, -7.106, 24.076], [1.516, -6.271, 19.362], [1.515, -6.273, 17.625], [2.961, -7.1, 17.157], [8.738, -15.448, 20.606], [8.738, -13.779, 21.849], [8.74, -13.778, 23.583], [10.185, -14.612, 24.079], [8.738, -13.779, 19.361], [8.74, -13.789, 17.627], [10.183, -14.616, 17.164], [7.295, -12.945, 20.601], [7.294, -11.276, 21.843], [7.296, -11.276, 23.578], [8.739, -12.11, 24.078], [7.297, -11.277, 19.347], [7.3, -11.282, 17.616], [8.743, -12.121, 17.132], [5.852, -10.442, 20.595], [5.852, -8.773, 21.84], [5.852, -8.774, 23.575], [7.296, -9.608, 24.074], [5.852, -8.775, 19.348], [5.849, -8.768, 17.616], [7.292, -9.612, 17.117], [4.408, -7.938, 20.597], [4.41, -6.271, 21.843], [4.408, -6.271, 23.578], [5.853, -7.106, 24.072], [4.408, -6.267, 19.352], [4.406, -6.266, 17.613], [5.852, -7.104, 17.142], [2.963, -5.438, 20.603], [2.963, -3.77, 21.848], [2.962, -3.77, 23.582], [4.408, -4.603, 24.075], [2.962, -3.77, 19.36], [2.96, -3.768, 17.625], [4.407, -4.593, 17.14], [10.184, -12.946, 20.605], [10.183, -11.277, 21.848], [10.185, -11.276, 23.583], [11.63, -12.11, 24.079], [10.183, -11.279, 19.358], [10.186, -11.284, 17.626], [11.63, -12.11, 17.15], [8.739, -10.443, 20.601], [8.738, -8.773, 21.843], [8.74, -8.774, 23.579], [10.184, -9.608, 24.078], [8.738, -8.779, 19.352], [8.739, -8.778, 17.623], [10.18, -9.616, 17.132], [-1.554, -8.038, 14.571], [-1.035, -5.353, 14.619], [-0.486, -2.668, 14.617], [-0.002, 0.018, 14.572], [1.228, -8.592, 14.598], [1.751, -5.906, 14.593], [2.29, -3.223, 14.588], [3.498, -11.802, 14.644], [4.022, -9.125, 14.634], [4.534, -6.443, 14.586], [5.058, -3.771, 14.607], [6.286, -12.318, 14.64], [6.828, -9.64, 14.641], [7.321, -6.962, 14.584], [1.135, -1.609, 12.688], [-2.683, -6.434, 12.688], [7.946, -11.26, 12.688], [8.462, -8.579, 12.688], [-0.413, -9.651, 12.688], [0.103, -6.97, 12.688], [0.619, -4.29, 12.688], [6.191, -5.362, 12.688], [2.373, -10.188, 12.688], [2.889, -7.507, 12.688], [3.405, -4.826, 12.688], [4.644, -13.405, 12.688], [5.159, -10.724, 12.688], [5.675, -8.043, 12.688], [-0.516, -2.681, 10.795], [10.112, -7.507, 10.795], [6.294, -12.332, 10.795], [6.81, -9.651, 10.795], [2.27, -3.217, 10.795], [-1.548, -8.043, 10.795], [-1.032, -5.362, 10.795], [4.54, -6.434, 10.795], [5.056, -3.753, 10.795], [1.238, -8.579, 10.795], [1.754, -5.898, 10.795], [7.326, -6.97, 10.795], [3.508, -11.796, 10.795], [4.024, -9.115, 10.795], [7.946, -11.26, 8.901], [8.462, -8.579, 8.901], [4.644, -13.405, 8.901], [5.159, -10.724, 8.901], [0.619, -4.29, 8.901], [1.135, -1.609, 8.901], [-2.683, -6.434, 8.901], [2.889, -7.507, 8.901], [3.405, -4.826, 8.901], [-0.413, -9.651, 8.901], [0.103, -6.97, 8.901], [5.675, -8.043, 8.901], [6.191, -5.362, 8.901], [2.373, -10.188, 8.901], [6.294, -12.332, 7.012], [6.81, -9.651, 7.012], [7.326, -6.97, 7.012], [3.508, -11.796, 7.012], [-1.032, -5.362, 7.012], [-0.516, -2.681, 7.012], [10.112, -7.507, 7.012], [1.238, -8.579, 7.012], [1.754, -5.898, 7.012], [2.27, -3.217, 7.012], [-1.548, -8.043, 7.012], [4.024, -9.115, 7.012], [4.54, -6.434, 7.012], [5.056, -3.753, 7.012]]}}, {"contact_thickness": "6 planes", "contact_strains": [0.0317, -0.0073], "area_A2": 108.44, "weight": 0.5, "values": {"electron_barrier_eV": 0.511, "hole_barrier_eV": 1.866, "work_function_of_slab_underside_eV": 5.158, "vacuum_level_change_on_adding_sheet_eV": -1.154, "rigid_work_of_separation_J_per_m2": 0.696, "spacing_between_outer_planes_A": 2.534}, "largest_force_eV_per_A": 0.016, "structure_from_learned_potential": {"cell_A": [[-4.334, -7.507, 0.0], [10.113, -7.507, 0.0], [0.0, 0.0, 33.008]], "symbols": ["Mo", "N", "Si", "N", "N", "Si", "N", "Mo", "N", "Si", "N", "N", "Si", "N", "Mo", "N", "Si", "N", "N", "Si", "N", "Mo", "N", "Si", "N", "N", "Si", "N", "Mo", "N", "Si", "N", "N", "Si", "N", "Mo", "N", "Si", "N", "N", "Si", "N", "Mo", "N", "Si", "N", "N", "Si", "N", "Mo", "N", "Si", "N", "N", "Si", "N", "Mo", "N", "Si", "N", "N", "Si", "N", "Mo", "N", "Si", "N", "N", "Si", "N", "Mo", "N", "Si", "N", "N", "Si", "N", "Mo", "N", "Si", "N", "N", "Si", "N", "Mo", "N", "Si", "N", "N", "Si", "N", "Mo", "N", "Si", "N", "N", "Si", "N", "Mo", "N", "Si", "N", "N", "Si", "N", "Pd", "Pd", "Pd", "Pd", "Pd", "Pd", "Pd", "Pd", "Pd", "Pd", "Pd", "Pd", "Pd", "Pd", "Pd", "Pd", "Pd", "Pd", "Pd", "Pd", "Pd", "Pd", "Pd", "Pd", "Pd", "Pd", "Pd", "Pd", "Pd", "Pd", "Pd", "Pd", "Pd", "Pd", "Pd", "Pd", "Pd", "Pd", "Pd", "Pd", "Pd", "Pd", "Pd", "Pd", "Pd", "Pd", "Pd", "Pd", "Pd", "Pd", "Pd", "Pd", "Pd", "Pd", "Pd", "Pd", "Pd", "Pd", "Pd", "Pd", "Pd", "Pd", "Pd", "Pd", "Pd", "Pd", "Pd", "Pd", "Pd", "Pd", "Pd", "Pd", "Pd", "Pd", "Pd", "Pd", "Pd", "Pd", "Pd", "Pd", "Pd", "Pd", "Pd", "Pd"], "positions_A": [[2.975, -15.433, 22.5], [2.976, -13.764, 23.761], [2.976, -13.766, 25.497], [4.42, -14.6, 26.004], [2.979, -13.757, 21.235], [2.981, -13.765, 19.512], [4.424, -14.607, 19.017], [1.534, -12.929, 22.502], [1.534, -11.263, 23.762], [1.532, -11.264, 25.498], [2.977, -12.098, 26.002], [1.538, -11.258, 21.233], [1.535, -11.251, 19.511], [2.984, -12.091, 18.993], [0.088, -10.431, 22.508], [0.084, -8.762, 23.769], [0.086, -8.762, 25.504], [1.532, -9.596, 26.005], [0.081, -8.766, 21.252], [0.08, -8.759, 19.535], [1.527, -9.578, 19.016], [7.308, -17.939, 22.509], [7.305, -16.268, 23.767], [7.308, -16.268, 25.503], [8.754, -17.102, 26.007], [7.299, -16.277, 21.246], [7.306, -16.277, 19.529], [8.75, -17.103, 19.024], [5.862, -15.436, 22.506], [5.862, -13.765, 23.764], [5.864, -13.766, 25.5], [7.308, -14.6, 26.007], [5.863, -13.762, 21.243], [5.869, -13.778, 19.526], [7.31, -14.614, 19.036], [4.421, -12.929, 22.501], [4.422, -11.262, 23.759], [4.421, -11.264, 25.496], [5.865, -12.097, 26.003], [4.427, -11.258, 21.225], [4.428, -11.257, 19.505], [5.874, -12.108, 18.996], [2.979, -10.429, 22.502], [2.977, -8.761, 23.765], [2.976, -8.762, 25.5], [4.421, -9.596, 26.002], [2.975, -8.761, 21.245], [2.97, -8.747, 19.527], [4.415, -9.581, 18.997], [1.53, -7.928, 22.51], [1.53, -6.259, 23.77], [1.531, -6.26, 25.504], [2.977, -7.093, 26.006], [1.529, -6.256, 21.255], [1.53, -6.261, 19.532], [2.976, -7.083, 19.041], [8.75, -15.436, 22.51], [8.751, -13.766, 23.769], [8.753, -13.767, 25.504], [10.199, -14.6, 26.008], [8.749, -13.764, 21.251], [8.755, -13.78, 19.531], [10.2, -14.603, 19.048], [7.309, -12.932, 22.507], [7.308, -11.262, 23.762], [7.309, -11.264, 25.499], [8.753, -12.097, 26.006], [7.313, -11.264, 21.232], [7.317, -11.272, 19.515], [8.76, -12.116, 19.004], [5.866, -10.429, 22.5], [5.865, -8.76, 23.76], [5.865, -8.762, 25.497], [7.309, -9.596, 26.003], [5.864, -8.762, 21.234], [5.863, -8.751, 19.516], [7.304, -9.6, 18.995], [4.422, -7.925, 22.503], [4.422, -6.258, 23.764], [4.421, -6.26, 25.5], [5.866, -7.094, 26.003], [4.423, -6.25, 21.243], [4.423, -6.252, 19.517], [5.868, -7.086, 19.018], [2.977, -5.425, 22.51], [2.975, -3.757, 23.767], [2.975, -3.757, 25.502], [4.422, -4.591, 26.004], [2.977, -3.758, 21.246], [2.977, -3.757, 19.525], [4.426, -4.58, 19.011], [10.197, -12.933, 22.511], [10.196, -11.263, 23.767], [10.198, -11.264, 25.502], [11.643, -12.097, 26.007], [10.195, -11.266, 21.241], [10.201, -11.276, 19.522], [11.648, -12.103, 19.024], [8.753, -10.431, 22.505], [8.75, -8.761, 23.763], [8.753, -8.762, 25.499], [10.197, -9.595, 26.006], [8.75, -8.767, 21.236], [8.754, -8.765, 19.519], [10.193, -9.608, 19.002], [-1.536, -8.03, 16.556], [-1.058, -5.328, 16.622], [-0.469, -2.653, 16.612], [0.003, 0.029, 16.557], [1.26, -8.606, 16.597], [1.735, -5.9, 16.564], [2.29, -3.216, 16.561], [3.469, -11.812, 16.642], [4.065, -9.147, 16.643], [4.522, -6.459, 16.548], [5.041, -3.788, 16.592], [6.259, -12.298, 16.638], [6.859, -9.634, 16.638], [7.317, -6.965, 16.552], [1.135, -1.609, 14.666], [-2.683, -6.434, 14.666], [7.946, -11.26, 14.666], [8.462, -8.579, 14.666], [-0.413, -9.651, 14.666], [0.103, -6.97, 14.666], [0.619, -4.29, 14.666], [6.191, -5.362, 14.666], [2.373, -10.188, 14.666], [2.889, -7.507, 14.666], [3.405, -4.826, 14.666], [4.644, -13.405, 14.666], [5.159, -10.724, 14.666], [5.675, -8.043, 14.666], [-0.516, -2.681, 12.746], [10.112, -7.507, 12.746], [6.294, -12.332, 12.746], [6.81, -9.651, 12.746], [2.27, -3.217, 12.746], [-1.548, -8.043, 12.746], [-1.032, -5.362, 12.746], [4.54, -6.434, 12.746], [5.056, -3.753, 12.746], [1.238, -8.579, 12.746], [1.754, -5.898, 12.746], [7.326, -6.97, 12.746], [3.508, -11.796, 12.746], [4.024, -9.115, 12.746], [7.946, -11.26, 10.82], [8.462, -8.579, 10.82], [4.644, -13.405, 10.82], [5.159, -10.724, 10.82], [0.619, -4.29, 10.82], [1.135, -1.609, 10.82], [-2.683, -6.434, 10.82], [2.889, -7.507, 10.82], [3.405, -4.826, 10.82], [-0.413, -9.651, 10.82], [0.103, -6.97, 10.82], [5.675, -8.043, 10.82], [6.191, -5.362, 10.82], [2.373, -10.188, 10.82], [6.294, -12.332, 8.9], [6.81, -9.651, 8.9], [7.326, -6.97, 8.9], [3.508, -11.796, 8.9], [-1.032, -5.362, 8.9], [-0.516, -2.681, 8.9], [10.112, -7.507, 8.9], [1.238, -8.579, 8.9], [1.754, -5.898, 8.9], [2.27, -3.217, 8.9], [-1.548, -8.043, 8.9], [4.024, -9.115, 8.9], [4.54, -6.434, 8.9], [5.056, -3.753, 8.9], [4.644, -13.405, 7.0], [5.159, -10.724, 7.0], [5.675, -8.043, 7.0], [6.191, -5.362, 7.0], [-2.683, -6.434, 7.0], [7.946, -11.26, 7.0], [8.462, -8.579, 7.0], [-0.413, -9.651, 7.0], [0.103, -6.97, 7.0], [0.619, -4.29, 7.0], [1.135, -1.609, 7.0], [2.373, -10.188, 7.0], [2.889, -7.507, 7.0], [3.405, -4.826, 7.0]]}, "structure_after_dft": {"cell_A": [[-4.334, -7.507, 0.0], [10.113, -7.507, 0.0], [0.0, 0.0, 33.008]], "symbols": ["Mo", "N", "Si", "N", "N", "Si", "N", "Mo", "N", "Si", "N", "N", "Si", "N", "Mo", "N", "Si", "N", "N", "Si", "N", "Mo", "N", "Si", "N", "N", "Si", "N", "Mo", "N", "Si", "N", "N", "Si", "N", "Mo", "N", "Si", "N", "N", "Si", "N", "Mo", "N", "Si", "N", "N", "Si", "N", "Mo", "N", "Si", "N", "N", "Si", "N", "Mo", "N", "Si", "N", "N", "Si", "N", "Mo", "N", "Si", "N", "N", "Si", "N", "Mo", "N", "Si", "N", "N", "Si", "N", "Mo", "N", "Si", "N", "N", "Si", "N", "Mo", "N", "Si", "N", "N", "Si", "N", "Mo", "N", "Si", "N", "N", "Si", "N", "Mo", "N", "Si", "N", "N", "Si", "N", "Pd", "Pd", "Pd", "Pd", "Pd", "Pd", "Pd", "Pd", "Pd", "Pd", "Pd", "Pd", "Pd", "Pd", "Pd", "Pd", "Pd", "Pd", "Pd", "Pd", "Pd", "Pd", "Pd", "Pd", "Pd", "Pd", "Pd", "Pd", "Pd", "Pd", "Pd", "Pd", "Pd", "Pd", "Pd", "Pd", "Pd", "Pd", "Pd", "Pd", "Pd", "Pd", "Pd", "Pd", "Pd", "Pd", "Pd", "Pd", "Pd", "Pd", "Pd", "Pd", "Pd", "Pd", "Pd", "Pd", "Pd", "Pd", "Pd", "Pd", "Pd", "Pd", "Pd", "Pd", "Pd", "Pd", "Pd", "Pd", "Pd", "Pd", "Pd", "Pd", "Pd", "Pd", "Pd", "Pd", "Pd", "Pd", "Pd", "Pd", "Pd", "Pd", "Pd", "Pd"], "positions_A": [[2.962, -15.445, 22.524], [2.964, -13.777, 23.768], [2.963, -13.778, 25.503], [4.406, -14.612, 26.002], [2.964, -13.773, 21.275], [2.963, -13.778, 19.538], [4.409, -14.62, 19.069], [1.519, -12.942, 22.524], [1.521, -11.276, 23.771], [1.519, -11.276, 25.506], [2.964, -12.11, 26.0], [1.521, -11.274, 21.277], [1.518, -11.267, 19.54], [2.966, -12.105, 19.047], [0.074, -10.443, 22.532], [0.073, -8.775, 23.778], [0.073, -8.774, 25.512], [1.519, -9.608, 26.004], [0.07, -8.777, 21.293], [0.068, -8.772, 19.561], [1.513, -9.595, 19.069], [7.295, -17.951, 22.534], [7.293, -16.281, 23.778], [7.295, -16.281, 25.512], [8.74, -17.114, 26.008], [7.291, -16.286, 21.291], [7.292, -16.286, 19.56], [8.735, -17.113, 19.078], [5.849, -15.447, 22.53], [5.849, -13.778, 23.772], [5.851, -13.778, 25.507], [7.294, -14.612, 26.007], [5.851, -13.777, 21.281], [5.853, -13.788, 19.548], [7.296, -14.624, 19.081], [4.407, -12.942, 22.523], [4.409, -11.275, 23.768], [4.408, -11.276, 25.503], [5.851, -12.11, 26.002], [4.411, -11.274, 21.269], [4.41, -11.272, 19.534], [5.857, -12.118, 19.044], [2.964, -10.441, 22.524], [2.965, -8.774, 23.772], [2.963, -8.774, 25.506], [4.408, -9.608, 26.0], [2.963, -8.774, 21.283], [2.958, -8.763, 19.55], [4.402, -9.599, 19.048], [1.517, -7.94, 22.532], [1.518, -6.272, 23.778], [1.518, -6.272, 25.512], [2.964, -7.106, 26.004], [1.516, -6.271, 21.291], [1.515, -6.273, 19.554], [2.961, -7.1, 19.086], [8.738, -15.448, 22.535], [8.738, -13.779, 23.778], [8.74, -13.778, 25.512], [10.185, -14.612, 26.008], [8.738, -13.779, 21.29], [8.74, -13.789, 19.556], [10.183, -14.616, 19.093], [7.295, -12.945, 22.529], [7.294, -11.275, 23.772], [7.296, -11.276, 25.507], [8.739, -12.11, 26.007], [7.297, -11.277, 21.276], [7.3, -11.282, 19.544], [8.743, -12.121, 19.061], [5.852, -10.442, 22.523], [5.852, -8.773, 23.768], [5.852, -8.774, 25.504], [7.295, -9.608, 26.002], [5.852, -8.775, 21.276], [5.849, -8.768, 19.544], [7.292, -9.612, 19.045], [4.408, -7.938, 22.526], [4.41, -6.271, 23.772], [4.408, -6.271, 25.506], [5.853, -7.106, 26.0], [4.408, -6.267, 21.281], [4.406, -6.266, 19.542], [5.852, -7.104, 19.07], [2.963, -5.438, 22.532], [2.963, -3.77, 23.777], [2.962, -3.769, 25.511], [4.408, -4.603, 26.004], [2.962, -3.77, 21.288], [2.96, -3.768, 19.554], [4.407, -4.593, 19.069], [10.184, -12.946, 22.534], [10.183, -11.277, 23.777], [10.184, -11.276, 25.512], [11.63, -12.11, 26.008], [10.183, -11.279, 21.287], [10.185, -11.284, 19.555], [11.629, -12.111, 19.078], [8.739, -10.443, 22.529], [8.738, -8.773, 23.772], [8.74, -8.774, 25.507], [10.184, -9.608, 26.007], [8.738, -8.779, 21.281], [8.739, -8.778, 19.551], [10.18, -9.616, 19.061], [-1.554, -8.038, 16.496], [-1.033, -5.353, 16.545], [-0.487, -2.667, 16.542], [-0.002, 0.018, 16.498], [1.226, -8.592, 16.524], [1.752, -5.906, 16.518], [2.29, -3.223, 16.512], [3.499, -11.803, 16.569], [4.019, -9.125, 16.561], [4.534, -6.444, 16.511], [5.059, -3.772, 16.531], [6.289, -12.318, 16.566], [6.826, -9.64, 16.566], [7.321, -6.962, 16.51], [1.135, -1.609, 14.611], [-2.683, -6.434, 14.611], [7.946, -11.26, 14.611], [8.462, -8.579, 14.611], [-0.413, -9.651, 14.611], [0.103, -6.97, 14.611], [0.619, -4.29, 14.611], [6.191, -5.362, 14.611], [2.373, -10.188, 14.611], [2.889, -7.507, 14.611], [3.405, -4.826, 14.611], [4.644, -13.405, 14.611], [5.159, -10.724, 14.611], [5.675, -8.043, 14.611], [-0.516, -2.681, 12.714], [10.112, -7.507, 12.714], [6.294, -12.332, 12.714], [6.81, -9.651, 12.714], [2.27, -3.217, 12.714], [-1.548, -8.043, 12.714], [-1.032, -5.362, 12.714], [4.54, -6.434, 12.714], [5.056, -3.753, 12.714], [1.238, -8.579, 12.714], [1.754, -5.898, 12.714], [7.326, -6.97, 12.714], [3.508, -11.796, 12.714], [4.024, -9.115, 12.714], [7.946, -11.26, 10.814], [8.462, -8.579, 10.814], [4.644, -13.405, 10.814], [5.159, -10.724, 10.814], [0.619, -4.29, 10.814], [1.135, -1.609, 10.814], [-2.683, -6.434, 10.814], [2.889, -7.507, 10.814], [3.405, -4.826, 10.814], [-0.413, -9.651, 10.814], [0.103, -6.97, 10.814], [5.675, -8.043, 10.814], [6.191, -5.362, 10.814], [2.373, -10.188, 10.814], [6.294, -12.332, 8.918], [6.81, -9.651, 8.918], [7.326, -6.97, 8.918], [3.508, -11.796, 8.918], [-1.032, -5.362, 8.918], [-0.516, -2.681, 8.918], [10.112, -7.507, 8.918], [1.238, -8.579, 8.918], [1.754, -5.898, 8.918], [2.27, -3.217, 8.918], [-1.548, -8.043, 8.918], [4.024, -9.115, 8.918], [4.54, -6.434, 8.918], [5.056, -3.753, 8.918], [4.644, -13.405, 7.025], [5.159, -10.724, 7.025], [5.675, -8.043, 7.025], [6.191, -5.362, 7.025], [-2.683, -6.434, 7.025], [7.946, -11.26, 7.025], [8.462, -8.579, 7.025], [-0.413, -9.651, 7.025], [0.103, -6.97, 7.025], [0.619, -4.29, 7.025], [1.135, -1.609, 7.025], [2.373, -10.188, 7.025], [2.889, -7.507, 7.025], [3.405, -4.826, 7.025]]}}], "run_times": ["starting structure from the learned potential PET-MAD, 2 runs (175 to 189 atoms): 104 to 165 s each on 16 vCPUs (AMD EPYC).", "r²SCAN+rVV10 relaxation in our DFT code, 2 runs (175 to 189 atoms): 1,524 to 1,660 s each on 60 vCPUs (AMD EPYC, Intel Xeon).", "r²SCAN+rVV10 single point in our DFT code, 2 runs (175 to 189 atoms): 287 to 406 s each on 60 vCPUs (AMD EPYC).", "r²SCAN+rVV10 single points on the whole and its two parts in our DFT code, 2 runs (175 to 189 atoms): 217 to 286 s each on 60 vCPUs (AMD EPYC)."]}